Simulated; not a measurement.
{"formula": "BaPdZn2", "space_group": "Cmcm", "property": "relaxed structure and formation energy", "method": {"name": "r²SCAN", "program": "dft", "known_error": "On alloys and other crystals with few anions or none in our tests, it missed measured formation enthalpies by 0.05 eV per atom and volumes by 1.5% on average. Its competing phases and elements may have used any of our builds. Put on one zero, their energies agreed within 0.13 meV per atom in nine of ten, but about one magnetic run in fifty ended in another state."}, "notes": ["A learned potential took the relaxation's first steps, and DFT finished it. No distortion of lower symmetry was looked for, except any that an order of spins or orbitals brings, so the crystal may be unstable against one.", "The hull is built from a list of measured and predicted phases of these elements, in the same method. Most of those were relaxed by a learned potential and then loosely by DFT, which in a few left the potential's cell as it was.", "In our tests the cohesive energies of 22 transition metals missed by 0.4 eV per atom on average, and a compound carries its elements' errors in proportion.", "The states at the Fermi level are averaged over about 0.1 eV.", "The formation energy is relative to bcc Ba, fcc Pd (ferromagnetic in r²SCAN, unlike the real metal; the moments lower that metal by about 10 meV per Pd atom) and hcp Zn.", "Our list of phases has no other structure of this formula, so none was compared."], "values": {"formation_energy_eV_per_atom": -0.471, "energy_above_hull_meV_per_atom": 0, "cohesive_energy_eV_per_atom": 2.74, "band_gap_eV": 0.0, "states_at_fermi_level_per_eV_per_atom": 0.45, "unenhanced_sommerfeld_coefficient_mJ_per_K2_per_mol_of_atoms": 1.06, "density_g_per_cm3": 6.63, "volume_Å3_per_atom": 23.47, "magnetic_order": "none", "dimensions_of_bonding": 3, "is_polar": false, "nearest_neighbours_Å": {"Pd–Zn": 2.59, "Ba–Pd": 3.09}, "neighbours": {"Ba": "3 Pd (1 at 3.09 and 2 at 3.43 Å), 10 Zn (2 at 3.40, 4 at 3.56 and 4 at 3.74 Å) and 2 Ba at 4.01 Å", "Pd": "6 Zn (4 at 2.59 and 2 at 2.63 Å) and 3 Ba (1 at 3.09 and 2 at 3.43 Å)", "Zn": "3 Pd (2 at 2.59 and 1 at 2.63 Å), 3 Zn (2 at 2.73 and 1 at 2.93 Å) and 5 Ba (1 at 3.40, 2 at 3.56 and 2 at 3.74 Å)"}, "lowest_mixture_of_other_formulas": [{"formula": "BaPdZn", "space_group": "P6_3/mmc", "share_of_atoms": 0.5, "formation_energy_eV_per_atom": -0.546, "structure_is_from": "OQMD"}, {"formula": "BaZn5", "space_group": "Cmcm", "share_of_atoms": 0.25, "formation_energy_eV_per_atom": -0.26, "structure_is_from": "the Materials Project"}, {"formula": "BaPd2Zn3", "space_group": "Cmcm", "share_of_atoms": 0.25, "formation_energy_eV_per_atom": -0.529, "structure_is_from": "OQMD"}], "energy_above_that_mixture_meV_per_atom": -1}, "structure": {"cell": {"a": 4.208, "b": 11.588, "c": 7.7}, "sites": [["Ba", "4c", 0, 0.0484, 0.25], ["Pd", "4c", 0, 0.7818, 0.25], ["Zn", "8f", 0, 0.3135, 0.0595]], "relaxed_in": "r²SCAN", "before_relaxation": {"source": "a calculated one from the Open Quantum Materials Database", "space_group": "Cmcm", "cell": {"a": 4.248, "b": 11.602, "c": 7.788}, "sites": [["Ba", "4c", 0, 0.0504, 0.25], ["Pd", "4c", 0, 0.7789, 0.25], ["Zn", "8f", 0, 0.3192, 0.0587]]}}, "notes_on_the_results": {"notes": ["The relaxed crystal is itself among the listed phases, one from OQMD.", "No lower state came from starting with parallel spins."]}, "run_times": {"relaxation_and_ground_state": ["The learned potential PET-MAD, first guess at the structure, which DFT may not use (8 atoms): 16 s on 4 vCPUs (AMD EPYC).", "r²SCAN single point, 5 runs (8 atoms): from 12 s (162 k-points, light settings) to 25 s (540 k-points) on 4 vCPUs (AMD EPYC), summing to 88 s.", "r²SCAN relaxation (8 atoms, 240 k-points, 6 steps): 12 s on 16 vCPUs (AMD EPYC).", "r²SCAN single point with band energies (8 atoms, 240 k-points, bands at 217 k-points): 13 s on 16 vCPUs (AMD EPYC).", "Together these used 14 vCPU-minutes."]}}